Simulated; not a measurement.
{"material": "amorphous SiO₂/largely crystalline HfO₂ with an oxide layer of 50% Ce and 50% Gd, at 10.9×10¹⁴ cations/cm²", "family": "thinner and thicker dipole layers between amorphous silica and largely crystalline hafnia", "design": {"dopant": "Ce", "codopant": "Gd", "share": 50, "cations": 12}, "added_cations_1e14_per_cm2": {"Ce": 5.44, "Gd": 5.44}, "method": "Learned potentials made this structure. NEP89 quenched the two films, and PET-MAD relaxed them, and then, with every mass set to 25 u, melted the middle of the stack at 5000 K, held it at 3200 K for 4.5 ps, cooled it to 1400 K in 9 ps and then to 100 K, and relaxed it. r²SCAN in VASP at 420 eV (PAW, Γ point, dipole correction) then relaxed it for up to 12 steps, towards 0.12 eV/Å. Atoms tagged 0 stayed where the potentials put them, and those tagged 2 moved as one body. A threshold shift is the vacuum step of a blank, which is the same stack with a layer of HfO₂, less this stack's. The learned potential is poor for open 4f shells, so it melted Y in place of Gd, and only the DFT relaxation tells the two apart. There Gd is trivalent, with its 4f electrons held in the core, so their levels are left out of the gap. Our DFT code has no PAW file of Eu, Gd or Yb with 4f in the core, so VASP calculated these cells. The undoped ones are our DFT code's. The blank's layer has as many cations as this one. What HSE06 adds to the blank is taken from a blank with eight. No cell was tested for whether bonds still join the silica to the hafnia.", "check_against_measurements": "At this dose the method failed its check. With La, Al and Y, mean shifts from the blank were 0.37 V off, where predicting no shift gives 0.29, though the three came out in the measured order. From the stack with no layer, which wasn't the check's zero, they were 0.20 V off. The measured values were interpolated or scaled from other doses, and the other elements and quantities are unchecked at this one. No measured shift was compared for Ce. Measured with Gd alone, in other stacks: about −0.35 V from a cap of unknown dose, though +0.11 V without the gate's silicon overlayer (Caraveo-Frescas et al., Applied Physics Letters, 2012).", "limits": "There is no silicon channel, gate metal or fixed charge, and the layer was put at the interface by hand. The potentials have no explicit long-range electrostatics. PET-MAD's energies favour large dipoles more than r²SCAN's do, so it probably exaggerates differences between layers. The slab's free faces can set its gap. The melt's height is fixed by an assumed volume for each oxide, which the added thickness mostly repeats.", "note": "This is one small glass. Its step scatters from glass to glass by 0.6 to 1.2 V, depending on the layer, so only the mean of many is a prediction. A state's shares are of its weight inside VASP's PAW spheres, and another division would give other shares.", "zero_of_the_shifts": "The blank only adds HfO₂ to HfO₂, which should shift nothing, yet its vacuum step lies 0.41 ± 0.05 V from that of the stack with no layer, for an unknown cause. So the zero of these shifts is unsure by about that much, and those from the blank were mostly more negative than the measured ones.", "threshold_shift_of_all_cells_V": {"mean": -0.702, "standard_error": 0.07, "cells": 125, "mean_from_the_stack_with_no_layer": -0.285}, "r2SCAN": {"vacuum_step_hafnia_less_silica_eV": -0.266, "slab_gap_eV": 1.072, "highest_filled_state_shares": {"O": 0.89, "Si": 0.0, "Hf": 0.07, "Gd": 0.0, "Ce": 0.04}, "lowest_empty_state_shares": {"O": 0.0, "Si": 0.0, "Hf": 0.0, "Gd": 0.0, "Ce": 1.0}, "threshold_shift_V": -1.612, "largest_force_left_eV_per_angstrom": 0.229, "dopants": {"Ce": {"effective_coordination_number": 5.1, "oxygen_bond_angstrom": 2.242, "share_of_its_oxygens_on_Si": 0.1, "share_of_its_oxygens_on_Hf": 0.69}, "Gd": {"effective_coordination_number": 5.26, "oxygen_bond_angstrom": 2.282, "share_of_its_oxygens_on_Si": 0.44, "share_of_its_oxygens_on_Hf": 0.48}}, "Si_O_Si_bridges": 42, "oxygens_on_one_Si": 12, "O_O_bonds": 0}, "structure_from_the_learned_potentials": {"cell_angstrom": [10.5, 10.5, 31.0], "elements": "O O O O O O Si O O O O Si O Si O O O O O O Si Si O O O Si O O Si Si O O Si O O O Si Si O O O Si O Si O Si O O O O O Si Si Si O O Si Si O Si O Si O Si O O O Si O O O Si O O O Hf O O O Hf Hf Hf O O O Hf Hf O O O O O O O O O O O Hf O O Hf O Hf O Hf O O Hf Hf O O Hf O O Hf Hf Hf O O O O O Hf Hf Hf O O O O O O Hf O O O Hf Hf O O Hf Hf O O Gd O O O O Gd O O O O Gd Ce O O O Gd Ce O Ce Ce Ce O O O Ce O O O O O Gd Gd O", "tags": "100011010110110101000100011010111101001101001011100110001101101100100010121122221211212212122221111112212112212121122112222121111212211211122212111111111111111111111111111111111", "positions_angstrom": [[10.439, 0.923, 18.227], [0.661, 9.747, 8.332], [6.392, 0.08, 6.067], [7.056, 6.276, 7.956], [0.533, 0.752, 13.329], [6.624, 4.409, 9.878], [3.548, 4.322, 8.578], [2.841, 1.443, 12.943], [1.014, 5.761, 5.709], [2.302, 8.662, 10.356], [10.254, 4.848, 12.968], [2.032, 4.522, 6.008], [3.466, 7.006, 11.942], [6.425, 9.128, 10.042], [0.21, 8.219, 6.214], [8.507, 1.949, 9.568], [8.786, 9.761, 7.056], [3.57, 5.315, 9.861], [6.623, 9.384, 8.481], [3.448, 2.837, 9.226], [7.683, 5.137, 8.887], [3.639, 8.476, 11.279], [4.848, 4.446, 7.609], [6.923, 8.059, 6.131], [3.56, 4.6, 5.356], [10.242, 6.286, 9.691], [5.145, 5.067, 11.982], [0.083, 6.417, 8.12], [1.688, 9.973, 9.607], [8.781, 2.547, 8.081], [7.509, 8.12, 10.697], [5.73, 2.602, 11.622], [6.42, 0.669, 15.852], [4.942, 8.585, 10.318], [0.452, 0.403, 5.953], [0.835, 2.819, 11.657], [10.4, 6.648, 6.51], [6.131, 1.59, 6.634], [0.706, 5.248, 10.481], [9.28, 8.517, 12.69], [1.228, 3.154, 5.559], [0.899, 4.407, 11.86], [7.602, 1.926, 7.193], [0.953, 1.858, 6.52], [10.217, 7.744, 10.372], [5.069, 4.354, 6.002], [8.752, 5.748, 9.914], [6.61, 0.127, 10.748], [8.388, 1.424, 12.18], [2.431, 1.623, 7.129], [10.278, 2.245, 7.574], [1.409, 1.365, 12.113], [8.183, 0.864, 10.737], [3.51, 1.493, 8.321], [5.62, 2.829, 5.682], [5.017, 1.381, 7.788], [8.736, 4.363, 13.604], [6.339, 4.058, 11.463], [8.871, 6.285, 6.024], [3.669, 5.462, 11.487], [1.196, 0.469, 10.782], [7.275, 6.494, 6.365], [8.344, 5.653, 14.544], [9.04, 8.583, 11.115], [2.263, 4.556, 7.62], [8.531, 4.134, 7.949], [9.119, 10.065, 10.442], [10.399, 9.663, 6.886], [6.222, 5.468, 5.61], [3.064, 0.186, 9.131], [3.904, 9.392, 12.585], [7.186, 9.444, 6.946], [0.398, 4.29, 21.478], [3.959, 10.462, 25.632], [4.026, 9.433, 21.755], [2.411, 8.162, 21.534], [9.196, 2.815, 23.63], [7.456, 8.021, 25.586], [7.462, 10.464, 25.635], [5.707, 4.062, 25.214], [5.642, 3.157, 21.41], [7.458, 1.404, 24.109], [3.966, 6.925, 21.945], [5.425, 1.75, 19.827], [3.957, 2.769, 25.582], [1.817, 0.97, 15.02], [3.962, 6.649, 24.108], [9.209, 0.285, 23.821], [2.506, 7.453, 19.636], [3.956, 5.212, 25.64], [5.59, 4.377, 19.642], [2.202, 2.808, 23.629], [0.462, 5.208, 25.644], [9.204, 8.062, 23.629], [5.711, 0.286, 23.817], [7.362, 1.671, 21.974], [9.522, 4.371, 18.965], [1.845, 5.814, 17.711], [2.3, 3.298, 21.518], [7.548, 4.17, 21.299], [4.294, 4.483, 17.134], [5.711, 9.314, 25.207], [5.704, 2.812, 23.626], [6.018, 8.497, 17.97], [7.457, 5.213, 25.644], [9.254, 3.158, 21.583], [4.041, 4.168, 21.876], [0.452, 2.766, 25.585], [9.206, 4.063, 25.219], [5.678, 8.114, 21.453], [5.71, 5.533, 23.824], [5.51, 9.578, 19.725], [7.459, 6.652, 24.114], [7.39, 6.882, 21.98], [9.109, 6.885, 19.837], [2.212, 9.311, 25.207], [0.462, 6.646, 24.112], [0.478, 0.766, 20.139], [9.132, 1.907, 20.053], [2.218, 8.058, 23.622], [7.451, 2.77, 25.587], [3.966, 8.019, 25.58], [9.21, 5.536, 23.832], [2.444, 8.968, 18.133], [3.958, 1.4, 24.107], [9.536, 9.902, 17.156], [0.005, 0.97, 15.785], [9.683, 9.783, 20.643], [1.967, 9.798, 20.232], [0.467, 8.017, 25.579], [2.626, 2.487, 15.988], [2.21, 5.53, 23.822], [9.21, 9.315, 25.212], [2.304, 1.905, 20.01], [4.012, 7.891, 17.415], [0.46, 10.458, 25.638], [9.072, 8.04, 21.484], [3.883, 0.424, 20.377], [1.624, 6.93, 14.78], [2.207, 0.282, 23.818], [0.458, 1.398, 24.112], [2.208, 4.062, 25.214], [7.352, 9.332, 21.61], [5.711, 8.061, 23.622], [2.346, 4.85, 15.906], [7.89, 9.39, 18.299], [5.795, 7.093, 19.664], [9.254, 9.046, 15.382], [6.622, 6.666, 17.241], [9.884, 7.296, 14.375], [0.448, 1.701, 21.979], [3.97, 1.658, 21.994], [0.514, 7.264, 21.845], [3.437, 0.215, 18.292], [5.105, 0.867, 12.56], [6.204, 5.016, 15.959], [5.806, 9.779, 16.429], [7.66, 4.325, 12.374], [6.49, 0.532, 14.212], [4.117, 2.308, 17.718], [7.521, 0.371, 20.192], [2.45, 4.715, 12.3], [3.457, 7.957, 14.773], [9.463, 2.908, 16.975], [0.632, 5.726, 19.5], [7.986, 0.891, 16.345], [2.416, 4.6, 19.918], [0.545, 8.72, 17.694], [7.46, 5.39, 19.388], [5.568, 1.981, 16.237], [4.344, 6.105, 14.989], [0.263, 4.09, 16.18], [7.447, 4.072, 17.278], [8.76, 3.018, 14.496], [3.951, 5.831, 18.931], [8.909, 0.668, 14.115], [2.518, 9.749, 15.718]]}, "structure_after_r2SCAN": {"cell_angstrom": [10.5, 10.5, 31.0], "elements": "O O O O O O Si O O O O Si O Si O O O O O O Si Si O O O Si O O Si Si O O Si O O O Si Si O O O Si O Si O Si O O O O O Si Si Si O O Si Si O Si O Si O Si O O O Si O O O Si O O O Hf O O O Hf Hf Hf O O O Hf Hf O O O O O O O O O O O Hf O O Hf O Hf O Hf O O Hf Hf O O Hf O O Hf Hf Hf O O O O O Hf Hf Hf O O O O O O Hf O O O Hf Hf O O Hf Hf O O Gd O O O O Gd O O O O Gd Ce O O O Gd Ce O Ce Ce Ce O O O Ce O O O O O Gd Gd O", "tags": "100011010110110101000100011010111101001101001011100110001101101100100010121122221211212212122221111112212112212121122112222121111212211211122212111111111111111111111111111111111", "positions_angstrom": [[10.151, 1.159, 18.01], [0.661, 9.747, 8.332], [6.392, 0.08, 6.067], [7.056, 6.276, 7.956], [0.341, 0.986, 13.182], [6.567, 4.471, 9.833], [3.548, 4.322, 8.578], [2.697, 1.546, 12.859], [1.014, 5.761, 5.709], [2.232, 8.664, 10.315], [10.211, 4.83, 12.906], [2.032, 4.522, 6.008], [3.402, 7.034, 11.884], [6.358, 9.153, 10.033], [0.21, 8.219, 6.214], [8.454, 2.006, 9.554], [8.786, 9.761, 7.056], [3.557, 5.307, 9.865], [6.623, 9.384, 8.481], [3.448, 2.837, 9.226], [7.683, 5.137, 8.887], [3.57, 8.488, 11.226], [4.848, 4.446, 7.609], [6.923, 8.059, 6.131], [3.56, 4.6, 5.356], [10.212, 6.364, 9.686], [5.122, 5.141, 11.995], [0.083, 6.417, 8.12], [1.667, 9.991, 9.584], [8.781, 2.547, 8.081], [7.438, 8.184, 10.753], [5.598, 2.697, 11.469], [6.174, 0.874, 15.739], [4.878, 8.592, 10.274], [0.452, 0.403, 5.953], [0.82, 2.928, 11.414], [10.4, 6.648, 6.51], [6.131, 1.59, 6.634], [0.748, 5.437, 10.504], [9.256, 8.692, 12.664], [1.228, 3.154, 5.559], [0.876, 4.484, 11.804], [7.602, 1.926, 7.193], [0.953, 1.858, 6.52], [10.11, 7.842, 10.31], [5.069, 4.354, 6.002], [8.755, 5.743, 9.918], [6.499, 0.179, 10.677], [8.19, 1.56, 12.103], [2.431, 1.623, 7.129], [10.278, 2.245, 7.574], [1.298, 1.481, 11.982], [8.052, 0.932, 10.692], [3.51, 1.493, 8.321], [5.62, 2.829, 5.682], [5.017, 1.381, 7.788], [8.669, 4.452, 13.514], [6.278, 4.123, 11.402], [8.871, 6.285, 6.024], [3.634, 5.492, 11.491], [1.133, 0.501, 10.715], [7.275, 6.494, 6.365], [8.236, 5.777, 14.376], [8.973, 8.687, 11.098], [2.263, 4.556, 7.62], [8.531, 4.134, 7.949], [9.017, 10.156, 10.404], [10.399, 9.663, 6.886], [6.222, 5.468, 5.61], [3.064, 0.186, 9.131], [3.784, 9.446, 12.509], [7.186, 9.444, 6.946], [0.154, 4.565, 21.124], [3.675, 10.791, 25.311], [3.743, 9.7, 21.48], [2.126, 8.429, 21.253], [8.911, 3.144, 23.31], [7.171, 8.351, 25.266], [7.177, 10.794, 25.314], [5.422, 4.392, 24.894], [5.378, 3.418, 21.099], [7.174, 1.734, 23.789], [3.697, 7.216, 21.645], [5.162, 1.948, 19.578], [3.673, 3.098, 25.261], [1.579, 1.155, 14.87], [3.677, 6.978, 23.788], [8.924, 0.614, 23.5], [2.234, 7.68, 19.374], [3.672, 5.542, 25.319], [5.349, 4.532, 19.268], [1.917, 3.138, 23.308], [0.177, 5.538, 25.323], [8.919, 8.392, 23.308], [5.426, 0.615, 23.496], [7.072, 1.975, 21.671], [9.261, 4.596, 18.659], [1.64, 6.168, 17.368], [2.041, 3.548, 21.18], [7.28, 4.439, 20.984], [4.061, 4.739, 16.782], [5.427, 9.643, 24.886], [5.42, 3.142, 23.306], [5.777, 8.702, 17.771], [7.172, 5.543, 25.323], [9.0, 3.452, 21.282], [3.765, 4.462, 21.448], [0.167, 3.096, 25.264], [8.921, 4.393, 24.898], [5.411, 8.389, 21.172], [5.426, 5.862, 23.504], [5.23, 9.798, 19.462], [7.174, 6.982, 23.794], [7.118, 7.17, 21.672], [8.866, 7.111, 19.541], [1.928, 9.64, 24.886], [0.178, 6.976, 23.791], [0.204, 1.011, 19.897], [8.869, 2.172, 19.786], [1.933, 8.387, 23.302], [7.167, 3.1, 25.266], [3.681, 8.349, 25.259], [8.926, 5.866, 23.511], [2.19, 9.174, 17.905], [3.674, 1.729, 23.786], [9.278, 10.099, 17.031], [-0.206, 1.048, 15.632], [9.415, 10.025, 20.325], [1.68, 10.033, 19.976], [0.183, 8.346, 25.258], [2.311, 2.703, 15.8], [1.926, 5.86, 23.501], [8.925, 9.645, 24.891], [2.036, 2.109, 19.712], [3.779, 8.12, 17.169], [0.175, 10.787, 25.317], [8.801, 8.302, 21.175], [3.602, 0.651, 20.117], [1.532, 7.171, 14.556], [1.922, 0.612, 23.497], [0.173, 1.728, 23.791], [1.923, 4.392, 24.894], [7.09, 9.601, 21.31], [5.427, 8.391, 23.302], [2.096, 5.092, 15.588], [7.614, 9.568, 18.116], [5.561, 7.313, 19.41], [8.915, 9.2, 15.303], [6.379, 6.878, 17.004], [9.764, 7.463, 14.409], [0.164, 1.999, 21.679], [3.672, 1.961, 21.686], [0.232, 7.546, 21.552], [3.166, 0.415, 18.046], [4.932, 0.978, 12.429], [5.977, 5.23, 15.688], [5.541, 9.956, 16.224], [7.608, 4.365, 12.282], [6.286, 0.73, 14.105], [3.791, 2.614, 17.592], [7.232, 0.654, 19.912], [2.42, 4.743, 12.327], [3.364, 8.223, 14.687], [9.24, 3.136, 16.793], [0.378, 5.981, 19.156], [7.733, 1.088, 16.258], [2.13, 4.71, 19.459], [0.299, 8.913, 17.464], [7.211, 5.632, 19.086], [5.293, 2.158, 16.13], [4.28, 6.378, 14.726], [-0.015, 4.432, 15.957], [7.232, 4.29, 16.997], [8.625, 3.119, 14.42], [3.707, 6.059, 18.66], [8.701, 0.709, 14.008], [2.295, 9.933, 15.532]]}, "run_times": ["melt and quench of 2 cells with the learned potential PET-MAD, 64 runs (177 atoms): 2,506 to 5,642 s each on 4 vCPUs (AMD EPYC, Intel Xeon).", "r²SCAN relaxation in VASP, 128 runs (177 atoms): 2,319 to 20,330 s each on 16 vCPUs (AMD EPYC, Intel Xeon).", "HSE06 single point in VASP, 4 runs (177 atoms): 1,984 to 5,320 s each on 16 vCPUs (AMD EPYC)."]}